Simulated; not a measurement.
{"formula": "BiIn3Te6", "space_group": "P2_1/m", "property": "self-trapping of a carrier as a small polaron", "of": {"carrier": "hole"}, "method": {"name": "r²SCAN+rVV10 supercell at one k-point, searched from several distortions in PBEsol, with the carrier's self-interaction avoided by taking its energy from an orbital of the distorted, neutral cell and its forces from a run with a twentieth of it, and corrected for the cell's size", "program": "VASP 6.6.1, with our DFT code for the permittivities, and pydefect 0.10.1 for the correction", "known_error": "In 34 cases in oxides and halides, of which only three were free holes, it agreed with measurement on whether a carrier traps itself."}, "notes": ["The values leave out spin–orbit coupling.", "The remaining notes are on the crystal's structure and ground state.", "Without spin–orbit coupling, the gap in r²SCAN+rVV10 of a compound of Pb, Bi or Po can be far wider than the real one, as it is in PbTe and Bi₂Te₃."], "caution": "Some of these results are doubtful; see the notes after them.", "values": {"trapping_energy_eV": null}, "structure": {"cell": {"a": 12.458, "b": 4.265, "c": 13.889, "beta": 116.92}, "sites": [["Bi", "2e", 0.2268, 0.25, 0.2398], ["In", "2e", 0.2086, 0.25, 0.9373], ["In", "2e", 0.4576, 0.25, 0.6641], ["In", "2e", 0.8454, 0.25, 0.3108], ["Te", "2e", 0.0066, 0.25, 0.7225], ["Te", "2e", 0.2067, 0.25, 0.5665], ["Te", "2e", 0.4352, 0.25, 0.1875], ["Te", "2e", 0.6366, 0.25, 0.5903], ["Te", "2e", 0.6503, 0.25, 0.1016], ["Te", "2e", 0.8723, 0.25, 0.961]], "relaxed_in": "r²SCAN+rVV10", "starting_structure": "a calculated one from the Alexandria database"}, "ground_state": {"method": "r²SCAN+rVV10", "program": "our DFT code", "energy_above_hull_meV_per_atom": 69, "magnetic_order": "none"}, "notes_on_the_results": {"notes": ["The supercell has 60 atoms, and its images lie 12.5 Å apart. In that cell, at one mean-value k-point, away from Γ, VASP relaxed six starting distortions with PBEsol. In r²SCAN+rVV10, at that k-point, the undistorted cell's highest filled orbital is 84% on Te, 8% on Bi and 8% on In, counting only what lies within spheres about the atoms. The hole's level is the energy of the highest filled orbital of the distorted, neutral cell.", "Self-trapping energy: not settled, since from one starting structure its level reached the other band edge, which a semilocal gap puts too near, and the method can't follow it there.", "The remaining notes are on the crystal's structure and ground state.", "Spin–orbit coupling takes the ground state's density of states at the Fermi level from 0.00 to 0.02 per eV per atom."]}, "run_times": {"this_property": ["Our DFT code, r²SCAN single point (20 atoms, 18 k-points): 22 s on 4 vCPUs (AMD EPYC).", "Our DFT code, r²SCAN single point (20 atoms, 70 k-points): 16 s on 16 vCPUs (AMD EPYC).", "Our DFT code, r²SCAN single point with band energies, 4 runs (20 atoms, 40 k-points): from 16 s (bands at 15 k-points) to 37 s (bands at 83 k-points) on 16 vCPUs (AMD EPYC), summing to 91 s.", "Our DFT code, r²SCAN DFPT permittivity and Born charges with their ground state (20 atoms, 15 k-points): 6.9 min on 16 vCPUs (AMD EPYC).", "Our DFT code, r²SCAN DFPT Γ-point phonons with their ground state (20 atoms, 15 k-points): 40 min on 16 vCPUs (AMD EPYC)."]}}